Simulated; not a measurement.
{"formula": "Mn3RuN", "space_group": "Pmmm", "property": "plasma frequency and Fermi velocity", "method": {"name": "r²SCAN", "program": "The DFT code and BoltzTraP2 26.3.1", "known_error": "In our tests on 28 metals, its plasma frequencies missed the measured ones by 13% in the median and were mostly too high, most of all in the magnets Fe and FeSn, at 1.7 and 2.6 times the measured."}, "notes": ["BoltzTraP2 interpolated the bands from 290 irreducible k-points. The sums over the Fermi surface are at 300 K, without spin–orbit coupling. The plasma frequency is Drude's, unscreened. All electrons are taken to have one mean free path λ, which isn't calculated. Correlations that make electrons heavier are left out.", "These are the figures of the magnetic order that is given, and can change much with that order.", "The remaining notes are on the crystal's structure and ground state.", "r²SCAN can give a metal moments that are too large, or that the real one lacks, and can choose the wrong order.", "r²SCAN's large moments on Mn made several metals' volumes over 5% too large in our tests."], "caution": "The crystal's structure or ground state is in some doubt; see the notes after the results.", "structure": {"cell": {"a": 2.772, "b": 3.886, "c": 5.501}, "sites": [["Mn", "1a", 0, 0, 0], ["Mn", "2t", 0.5, 0.5, 0.2682], ["Ru", "1c", 0, 0, 0.5], ["N", "1e", 0, 0.5, 0]], "relaxed_in": "r²SCAN", "starting_structure": "a calculated one from the Alexandria database"}, "values": {"plasma_frequency_eV": 2.77, "rms_fermi_velocity_1e5_m_per_s": 2.53, "resistivity_times_mean_free_path_1e-16_ohm_m2": 17.7, "lowest_plasma_frequency_eV": 1.82, "highest_plasma_frequency_eV": 3.86, "resistivity_times_mean_free_path_along_best_axis_1e-16_ohm_m2": 9.66, "resistivity_times_mean_free_path_along_worst_axis_1e-16_ohm_m2": 35.6}, "ground_state": {"method": "r²SCAN", "program": "dft", "energy_above_hull_meV_per_atom": 61, "magnetic_order": "antiferromagnetic"}, "notes_on_the_results": {"notes": ["The plasma frequency is 3.86 eV along a, 2.18 along b and 1.82 along c, with a root mean square of 2.77. On their own k-mesh, these sums have 0.54 states per eV and atom at the Fermi level.", "The resistivity times λ is 9.66 × 10⁻¹⁶ Ω m² along a, 26.2 along b and 35.6 along c, with a harmonic mean of 17.7.", "The remaining notes are on the crystal's structure and ground state.", "In its magnetic order, a distortion shifts atoms by up to 0.09 Å, which is averaged out in the structure that is given."]}, "run_times": {"this_property": ["r²SCAN single point with band energies, 3 runs (10 atoms, 864 k-points, spin-polarised): from 29 s (bands at 106 k-points) to 45 s (bands at 320 k-points) on 16 vCPUs (AMD EPYC), summing to 1.9 min.", "BoltzTraP2, band interpolation and Boltzmann transport, 2 runs (10 atoms, 10 bands): 4 s (106 irreducible k-points) and 5 s (290 irreducible k-points) on 4 vCPUs (AMD EPYC).", "Together these used 31 vCPU-minutes."]}}